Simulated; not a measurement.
{"title": "A matched pair for the selective deposition of HfO₂: Hf(MeCp)₂Me₂, with AcOH as the inhibitor, on W(110) and on Si₃N₄", "precursor": "Hf(MeCp)₂Me₂ [dimethylbis(methylcyclopentadienyl)hafnium]", "inhibitor": "AcOH [acetic acid]", "co-reactant": "H₂O [water]", "series": ["Selective deposition: each precursor, after AcOH [acetic acid], on two surfaces. The first is bare W(110), and the second is amorphous Si₃N₄ with 4.3 NH₂ and 4.3 NH per nm²", "Selective deposition: Hf(MeCp)₂Me₂ [dimethylbis(methylcyclopentadienyl)hafnium], after each inhibitor, on two surfaces. The first is bare W(110), and the second is amorphous Si₃N₄ with 4.3 NH₂ and 4.3 NH per nm²"], "method": "Plane-wave PAW DFT, on periodic slabs. Learned potentials quenched any glass and proposed the poses and paths, and r²SCAN+rVV10 refined the lowest, so it gives the structures, bond lengths and charges. The other functionals' energies are single points on those structures, with hybrids only where the slab has a gap. A lower pose or path may exist, and only a few sorts of first reaction were searched. On a layer those were up to three sorts at what is left of the surface, and one attack on the inhibitor.", "known_errors": "Such calculations failed our test of whether they predict a measured selectivity. A kinetic rule, which we fixed beforehand, turned their energies into a call of growth on one surface, on the other, or with no selectivity. It was right for 22 of 50 published cases (44%), where always saying “no selectivity” is right for 25. Of the 25 selective cases it got 6 and had 3 backwards, and it called 9 of the other 25 selective. Where all the functionals agreed it was right for 19 of 38. On 24 further cases it got 11, as does that same guess. This tests the slabs, the energies and that rule together, and says nothing of any one energy's accuracy. The simpler comparisons of rates that are given here weren't tested themselves, and neither they nor the methods' agreement should be read as a forecast of whether or where a film grows. Each surface is one small, ideal patch, which is taken to stay as it is. A rate is that of the most reactive site that was found, however scarce, so a face with few such sites can seem as reactive as one with many. Steps, grain boundaries, dirt, later reactions, the precursor's decomposition in the gas and the growth of nuclei are left out, so a ratio of first steps' rates isn't a film's selectivity. This method's transition states missed our check against measurements: r²SCAN+rVV10 put 18 of 19, mostly of small molecules on silicon and metals, lower against the gas than experiments do, and was off by 0.38 eV on average (76% of their mean size, or 3.7 decades in a rate at 250 °C), and rev-vdW-DF2 by 0.30 eV (59%). A second check judged r²SCAN+rVV10's mean errors by pass marks that we fixed beforehand. Its measurements are mostly of small molecules, and its desorptions mostly of weakly bound ones, near 200 K. The 55 free-energy barriers to desorption from metals were 22% off, mostly too high, which passes, but is no better than guessing one value for all (rev-vdW-DF2 was 30% off, mostly too low, and misses). Without Au and Ag r²SCAN+rVV10's error is 32%, which would miss. The 31 on bare oxides and graphite were 18% off, which passes (rev-vdW-DF2 was 29% off, and misses). The 20 prefactors of desorption were 1.5 decades off, mostly too high, which only just passes, but is no better than guessing one value for all. The 16 free-energy barriers to a first reaction on metals were 26% off, mostly too low, which misses (rev-vdW-DF2 was 26% off, mostly too low, and misses). The 14 free-energy barriers to a layer's decomposition on metals were 51% off, mostly too high, which misses, and is no better than guessing one value for all (rev-vdW-DF2 was 50% off, and misses). The worst was four times too high, in a perfect layer that left its fragments no free site, and 3 more layers gave no value. The 10 chances that a precursor reacts at a collision were 4.2 decades off, too high in 8, which misses, and is no better than guessing one value for all (rev-vdW-DF2 was 4.0 decades off, too high in 8, and misses). About half of those references are our estimates from the dose that saturates a face, whereas the calculation is for its best site. The 12 chances that H₂ or CH₄ reacts at a collision with a metal were 1.6 decades off, too high in 12, which passes (rev-vdW-DF2 was 1.0 decades off, too high in 10, and passes). The 43 full layers' densities were 27% off, which misses. On metals the outcome was right for 42 of 43 molecules that react on heating, and 18 of 27 that leave whole, which misses. Another 5 of its slowest cases hadn't ended. No rate was checked for a precursor of Mo, Ru or Hf, on a native oxide, or for any precursor on a layer. The Si₃N₄ slab isn't in its lowest form. The values here count from the slab as it was prepared, unless they say otherwise.", "definitions": "Energies are electronic ones, in eV, with no zero-point term. A binding energy, a top and a reaction energy count from the surface and the molecule apart, and are negative where they lie lower. A reaction's top is its highest saddle, or what stands in for one, and its products may lie higher still. Its barrier is that top above the whole molecule's bound state, as it's given. No barrier was searched between that state and the gas or a path's start, so the desorption barrier is taken as the binding's size. A reaction's values are those of the site where its path was followed, and its product may lie lower at another. A table of the fastest reaction's rates takes each method's own fastest at each temperature. But on a layer each reaction's way in from the gas was followed too, and gives the top where it's the harder step. A layer's loss counts from the intact layer, with any co-reactant apart. It's that of one of the better-held molecules, so a weaker one may go sooner, and the last ones later. A method that has no value for it is given r²SCAN+rVV10's in the fates. Those and the uptakes are a freshly dosed layer's, before any co-reactant. A star marks what is bound to the surface, and ·H a molecule or ligand that has taken up a hydrogen.", "rates": {"about": "Rates are by transition-state theory, from each named method's energies on r²SCAN+rVV10's structures, with a value for each temperature. The spread is the range of the methods' logarithms. rev-vdW-DF2 and optB88-vdW are close kin, so their agreement shows little. Gases are ideal, with their translation, rigid rotation, symmetry number and spin. Calculated vibrations are r²SCAN+rVV10's harmonic ones, of the whole molecule and of the surface's light atoms that it engages. A small imaginary one counts as real, and any under 50 cm⁻¹ is raised to that. Estimated vibrations come from a rule of ours, which turns a gas's rigid motions into soft vibrations and is fitted to calculated ones, so their prefactors are only typical ones. On 919 calculated states, most of them outside that fit, it misses the free energy's thermal part by 12% on average (about 13-fold in a rate at 280 °C), and by far more with bulky ligands, so it's shifted to match a like calculated state where there is one. For a bulky precursor that is bonded or reacting on an insulator's layer, that shift instead comes from fits of ours to how tightly its structure is held, made on about 4,000 calculated states. With each face left out in turn, they miss those states' thermal part by 5% on average (about threefold in a rate at 250 °C). They're less sure in the most crowded states, and at a top that is no saddle. On a conductor's layer the same fits are used, and are less sure, since they were made on insulators. They're corrected there by half of their mean miss on the clean face, for that precursor or else for others. Every site is taken to cover 0.2 nm², to match the calculated one, to ignore its neighbours and to trap each molecule that strikes it while it's empty. Desorption follows from that by detailed balance. “At once” marks a constant over kT/h, about 10¹³ s⁻¹, where this theory fails and no spread is given. A reaction's rate is how fast an unreacted site is converted for good, if that were its only reaction. A product can fall back until its by-product leaves, or until a further step uses it up, which is assumed to take a second. Only the time that a site spends unreacted is counted, so a rate can exceed that step's. A layer's group that leaves as a molecule counts as lost only once it's in the gas. An H atom that splits off an arriving molecule on a metal is assumed not to return. The rate includes the wait for a molecule, so it can't exceed the collisions, and methods that all reach that limit may still differ on the barrier. Tunnelling, other conformers and a weakly bound molecule's free gliding are left out, so the spread isn't the whole error. These are single steps on an ideal face, and not rates of growth.", "celsius": [150, 250, 350], "pressures_Pa": {"precursor": 10, "inhibitor": 100, "co-reactant": 100}}, "surfaces": {"W(110)": {"is": "bare W(110)", "work_function_eV": {"r²SCAN+rVV10": 4.99}}, "Si₃N₄": {"is": "amorphous Si₃N₄ with 4.3 NH₂ and 4.3 NH per nm²", "note": "This is one patch of 1.2 nm² of one glass, whose sites differ from each other and from other patches'. Its top has tetrahedra that share an edge, which may be unusually reactive.", "slab's_band_edges_from_the_vacuum_eV": {"r²SCAN+rVV10": {"highest_filled": -4.53, "lowest_empty": -0.76}, "HSE06-D3(BJ)": {"highest_filled": -5.15, "lowest_empty": -0.75}}}}, "precursor_on_the_clean_surfaces": {"Si₃N₄": {"cell": "2.33 nm², 210 atoms before the gas, 1×1 k-points and 510 eV", "whole_molecule": {"held_by": "no bond or hydrogen bond, going by distances", "shortest_distances_Å": {"its C to the face's H": 2.36}, "bader_charge_of_the_bound_molecule_e": 0.0, "binding_energy_eV": {"r²SCAN+rVV10": -0.89, "rev-vdW-DF2": -0.75, "optB88-vdW": -1.0, "HSE06-D3(BJ)": -1.01, "ωB97M-V": -0.97, "spread": "0.26 eV (29%)"}, "vibrations": "calculated", "desorption": {"log10_prefactor_per_second_at_250_C": 17.9, "log10_rate_constant_per_second": {"r²SCAN+rVV10": [8.5, 10.3, 11.5], "rev-vdW-DF2": [10.2, 11.7, 12.7], "optB88-vdW": [7.2, 9.3, 10.6], "HSE06-D3(BJ)": [7.2, 9.2, 10.6], "ωB97M-V": [7.6, 9.6, 10.9], "spread": [3.0, 2.5, 2.1]}}}, "fastest_reaction_by_r²SCAN+rVV10_at_250_C": {"equation": "N–H* + Hf(MeCp)₂Me₂ → N–Hf(MeCp)₂Me* + CH₄", "sort": "exchange of its Me with the face's N–H", "lengths_at_its_top_Å": {"N–H, parting": 1.32, "Hf–C, parting": 2.58, "H–C, forming": 1.35, "Hf–N, forming": 2.34}, "reaction_energy_with_the_by_product_in_the_gas_eV": {"r²SCAN+rVV10": -2.01, "rev-vdW-DF2": -1.93, "optB88-vdW": -2.21, "HSE06-D3(BJ)": -2.21, "ωB97M-V": -2.13, "spread": "0.28 eV (14%)"}, "desorption_barrier_of_the_by_product_eV": {"r²SCAN+rVV10": 0.21, "rev-vdW-DF2": 0.18, "optB88-vdW": 0.24, "HSE06-D3(BJ)": 0.22, "ωB97M-V": 0.22, "spread": "0.06 eV (29%)"}, "vibrations": "calculated", "log10_prefactor_per_second_at_250_C": 10.8}, "other_reactions": [{"equation": "N–H* + Hf(MeCp)₂Me₂ → N–Hf(MeCp)Me₂* + MeCpH", "r²SCAN+rVV10": {"reaction_energy_with_the_by_product_in_the_gas_eV": 0.38}}]}}, "inhibitor_on_the_clean_surfaces": {"W(110)": {"doubts": ["Some of these results are doubtful; see the notes after them."], "whole_molecule": {"held_by": "1 bond between its C and the face's W and 3 bonds between its O and the face's W", "shortest_distances_Å": {"its C to the face's W": 2.2, "its O to the face's W": 2.11}, "its_most_stretched_bond": "C–O, by 21%", "bader_charge_of_the_bound_molecule_e": -1.06, "binding_energy_eV": {"r²SCAN+rVV10": -2.12, "rev-vdW-DF2": -1.82, "optB88-vdW": -1.83, "spread": "0.30 eV (14%)"}, "vibrations": "calculated", "desorption": {"log10_prefactor_per_second_at_250_C": 18.9, "log10_rate_constant_per_second": {"r²SCAN+rVV10": [-5.9, -1.2, 2.0], "rev-vdW-DF2": [-2.4, 1.7, 4.5], "optB88-vdW": [-2.5, 1.6, 4.4], "spread": [3.5, 2.9, 2.5]}}}, "fastest_reaction_by_r²SCAN+rVV10_at_250_C": {"equation": "AcOH → OAc* + H*, by O–H scission", "sort": "scission of its O–H bond", "lengths_at_its_top_Å": {"O–H, parting": 1.28}, "bader_charge_of_the_gas's_atoms_at_its_end_e": -1.18, "vibrations": "calculated and estimated", "log10_prefactor_per_second_at_250_C": 15.1}, "other_reactions": [{"equation": "AcOH → C₂H₃O₂* + H*, by C–H scission", "doubts": ["Some of these results are doubtful; see the notes after them."], "notes_on_the_results": {"doubts": ["Its reaction energy is that of a lower form of the product, to which no way was calculated."]}}], "notes_on_the_results": {"doubts": ["The bound molecule has a bond far longer than in the gas (C–O, by 21%), so it's only loosely called whole."]}}, "Si₃N₄": {"cell": "1.16 nm², 105 atoms before the gas, 1×1 k-points and 540 eV", "whole_molecule": {"held_by": "1 hydrogen bond between its H and the face's N and 2 hydrogen bonds between its O and the face's H", "shortest_distances_Å": {"its H to the face's N": 1.56, "its O to the face's H": 1.89}, "its_most_stretched_bond": "O–H, by 8%", "bader_charge_of_the_bound_molecule_e": -0.1, "binding_energy_eV": {"r²SCAN+rVV10": -1.02, "rev-vdW-DF2": -0.93, "optB88-vdW": -1.04, "HSE06-D3(BJ)": -1.05, "ωB97M-V": -0.95, "spread": "0.12 eV (12%)"}, "vibrations": "calculated", "desorption": {"log10_prefactor_per_second_at_250_C": 18.2, "log10_rate_constant_per_second": {"r²SCAN+rVV10": [6.9, 9.0, 10.5], "rev-vdW-DF2": [7.9, 9.9, 11.2], "optB88-vdW": [6.6, 8.9, 10.3], "HSE06-D3(BJ)": [6.5, 8.8, 10.3], "ωB97M-V": [7.8, 9.8, 11.1], "spread": [1.4, 1.1, 0.9]}}}, "fastest_reaction_by_r²SCAN+rVV10_at_250_C": {"equation": "NH₂* + AcOH → OAc* + NH₃", "doubts": ["Some of these results are doubtful; see the notes after them."], "sort": "condensation of its O–H with the face's N–H group", "lengths_at_its_top_Å": {"O–H, parting": 1.55, "H–N, forming": 1.07, "Si–O, forming": 2.17}, "reaction_energy_with_the_by_product_in_the_gas_eV": {"r²SCAN+rVV10": -0.68, "rev-vdW-DF2": -0.58, "optB88-vdW": -0.68, "HSE06-D3(BJ)": -0.63, "ωB97M-V": -0.69, "spread": "0.11 eV (16%)"}, "desorption_barrier_of_the_by_product_eV": {"r²SCAN+rVV10": 0.33, "rev-vdW-DF2": 0.28, "optB88-vdW": 0.34, "HSE06-D3(BJ)": 0.29, "ωB97M-V": 0.34, "spread": "0.06 eV (18%)"}, "vibrations": "calculated and estimated", "log10_prefactor_per_second_at_250_C": 13.3, "notes_on_the_results": {"doubts": ["Its top has no imaginary vibration among the atoms that were moved, so it's very flat, or needs more of the face to move."]}}, "other_reactions": [{"equation": "AcOH → OAc* + H*, by O–H scission, opening one of the face's Si–N bonds", "notes_on_the_results": {"doubts": ["At 250 °C its product mostly falls back."]}}]}}, "inhibitor_layers": {"W(110)": {"molecules_in_the_cell": 11, "molecules_per_nm2": 7.4, "height_Å": 4.7, "bonds_to_the_face": {"O–W": {"for_each_molecule": 1.9, "mean_Å": 2.08}}, "share_of_the_face_hidden_from_above": 0.98, "widest_opening_from_above_Å": 0.5, "widest_opening_with_one_missing_Å": 0.9, "energy_of_adding_the_first_eV": {"r²SCAN+rVV10": -2.27, "rev-vdW-DF2": -2.1, "optB88-vdW": -2.2, "spread": "0.17 eV (7%)"}, "loss_by_heat": {"equation": "C₂H₃O₂* → C₂H₃O* + O*", "doubts": ["An acid's layer on a metal may also decompose by C–H scission, which wasn't searched, and so may go far sooner than this.", "Some of these results are doubtful; see the notes after them."], "reaction_energy_eV": {"r²SCAN+rVV10": 2.0, "rev-vdW-DF2": 1.94, "optB88-vdW": 1.96, "spread": "0.06 eV (3%)"}, "vibrations": "calculated and estimated", "log10_rate_of_crossing_its_top_per_molecule_per_second": {"r²SCAN+rVV10": [-12.4, -7.5, -4.1], "rev-vdW-DF2": [-11.5, -6.8, -3.5], "optB88-vdW": [-12.0, -7.2, -3.9], "spread": [0.9, 0.7, 0.6]}, "notes_on_the_results": {"doubts": ["By r²SCAN+rVV10 at 250 °C its product mostly falls back, so its rate of crossing is an upper limit on its decomposing by this path.", "In C₂H₃O₂* → C₂H₃O* + O* nothing was followed to the gas. Its products lie where the path ended, which may be far above their lowest places. So the molecule may decompose nearly as fast as it crosses that top.", "The layer is crowded, in that its weakest molecule gains 1.5 eV less than a lone one in r²SCAN+rVV10. Any one molecule's loss can relieve that, so a fast loss may only thin the layer."]}}, "loss_by_H₂O": {"equation": "C₂H₃O₂* + H₂O → AcOH + OH*", "doubts": ["Some of these results are doubtful; see the notes after them."], "reaction_energy_with_the_by_product_in_the_gas_eV": {"r²SCAN+rVV10": 1.15, "optB88-vdW": 1.14}, "the_same_with_the_product_settled_to_a_lower_form_which_the_rates_do_not_use_eV": {"r²SCAN+rVV10": 0.74, "rev-vdW-DF2": 0.55, "optB88-vdW": 0.64, "spread": "0.19 eV (26%)"}, "vibrations": "calculated", "log10_rate_per_molecule_per_second": {"r²SCAN+rVV10": [-23.5, -18.8, -15.6], "rev-vdW-DF2": [-25.2, -20.2, -16.8], "optB88-vdW": [-25.2, -20.1, -16.7], "spread": [1.7, 1.4, 1.2]}, "notes_on_the_results": {"doubts": ["Its saddle is DFT's version of a proposed path's top, and wasn't joined to the reactants and the product, so a higher one may lie on the way.", "The layer is crowded, in that its weakest molecule gains 1.5 eV less than a lone one in r²SCAN+rVV10. Any one molecule's loss can relieve that, so a fast loss may only thin the layer."]}}}, "Si₃N₄": {"form": "a layer of C₂H₃O₂ from AcOH, held by O–Si bonds, in place of some of the face's NH₂ (AcOH + NH₂* → C₂H₃O₂* + NH₃)", "molecules_in_the_cell": 5, "molecules_per_nm2": 4.3, "height_Å": 2.9, "bonds_to_the_face": {"O–Si": {"for_each_molecule": 1.0, "mean_Å": 1.67}}, "hydrogen_bonds": {"the face's N–H to its O": {"for_each_molecule": 0.6, "mean_Å": 2.16}}, "share_of_the_face_hidden_from_above": 0.73, "widest_opening_from_above_Å": 3.4, "widest_opening_with_one_missing_Å": 3.4, "face's_protons_left_in_the_cell": {"N–H": 5}, "energy_of_adding_the_first_eV": {"r²SCAN+rVV10": -0.74, "rev-vdW-DF2": -0.68, "optB88-vdW": -0.79, "HSE06-D3(BJ)": -0.7, "ωB97M-V": -0.77, "spread": "0.11 eV (15%)"}, "loss_by_heat": {"equation": "C₂H₃O₂* + H* → AcOH", "doubts": ["Some of these results are doubtful; see the notes after them."], "note": "In r²SCAN+rVV10 its top is crossed far faster than this, and the rate is set by the escape of what leaves.", "reaction_energy_with_the_by_product_adsorbed_eV": {"r²SCAN+rVV10": 1.95, "rev-vdW-DF2": 1.85, "optB88-vdW": 1.94, "HSE06-D3(BJ)": 1.97, "ωB97M-V": 2.05, "spread": "0.20 eV (10%)"}, "reaction_energy_with_the_by_product_in_the_gas_eV": {"r²SCAN+rVV10": 4.13, "rev-vdW-DF2": 3.84, "optB88-vdW": 4.05, "HSE06-D3(BJ)": 4.16, "ωB97M-V": 4.24, "spread": "0.40 eV (10%)"}, "vibrations": "calculated", "log10_rate_per_molecule_per_second": {"r²SCAN+rVV10": [-30.1, -20.9, -14.6], "rev-vdW-DF2": [-26.7, -18.1, -12.3], "optB88-vdW": [-29.2, -20.1, -14.0], "HSE06-D3(BJ)": [-30.4, -21.1, -14.9], "ωB97M-V": [-31.4, -21.9, -15.5], "spread": [4.7, 3.8, 3.2]}, "notes_on_the_results": {"doubts": ["One of its bonds parts where no saddle was located, so its saddle is that of another stage.", "Its saddle is very loose, or another motion's.", "The layer is crowded, in that its weakest molecule gains 0.3 eV less than a lone one in r²SCAN+rVV10. Any one molecule's loss can relieve that, so a fast loss may only thin the layer."]}}, "loss_by_H₂O": {"equation": "C₂H₃O₂* + H₂O → AcOH + OH*", "doubts": ["Some of these results are doubtful; see the notes after them."], "reaction_energy_with_the_by_product_in_the_gas_eV": {"r²SCAN+rVV10": -0.06, "rev-vdW-DF2": -0.08, "optB88-vdW": 0.02, "HSE06-D3(BJ)": -0.05, "ωB97M-V": 0.03, "spread": "0.11 eV"}, "vibrations": "calculated", "log10_rate_per_molecule_per_second": {"r²SCAN+rVV10": [-3.3, -2.5, -2.0], "rev-vdW-DF2": [-3.9, -3.0, -2.4], "optB88-vdW": [-3.5, -2.7, -2.1], "HSE06-D3(BJ)": [-5.0, -3.9, -3.1], "ωB97M-V": [-4.0, -3.1, -2.5], "spread": [1.7, 1.4, 1.1]}, "notes_on_the_results": {"doubts": ["One of its bonds parts where no saddle was located, so its saddle is that of another stage.", "The layer is crowded, in that its weakest molecule gains 0.3 eV less than a lone one in r²SCAN+rVV10. Any one molecule's loss can relieve that, so a fast loss may only thin the layer."]}}}}, "precursor_on_a_full_layer": {"W(110)": {"cell": "1.48 nm², with 161 atoms in the slab and its layer, 2×2 k-points and a cutoff of 540 eV", "not_searched": ["The clean face's reaction Hf(MeCp)₂Me₂ → Hf(MeCp)₂Me* + Me* wasn't searched here."], "whole_molecule": {"held_by": "no bond or hydrogen bond, going by distances", "shortest_distances_Å": {"its H to an inhibitor's H": 2.2}, "height_of_its_Hf_above_the_undisturbed_layer's_highest_heavy_atom_Å": 4.5, "bader_charge_of_the_bound_molecule_e": 0.01, "binding_energy_eV": {"r²SCAN+rVV10": -0.48, "rev-vdW-DF2": -0.4, "optB88-vdW": -0.62, "spread": "0.22 eV (46%)"}, "vibrations": "estimated", "desorption": {"log10_rate_constant_per_second": {"r²SCAN+rVV10": ["at once", "at once", "at once"], "rev-vdW-DF2": ["at once", "at once", "at once"], "optB88-vdW": [12.3, "at once", "at once"]}}}}, "Si₃N₄": {"cell": "1.16 nm², with 125 atoms in the slab and its layer, 1×1 k-points and a cutoff of 540 eV", "not_searched": ["The clean face's reaction N–H* + Hf(MeCp)₂Me₂ → N–Hf(MeCp)Me₂* + MeCpH wasn't searched here."], "whole_molecule": {"held_by": "no bond or hydrogen bond, going by distances", "shortest_distances_Å": {"its H to an inhibitor's O": 2.4}, "height_of_its_Hf_above_the_undisturbed_layer's_highest_heavy_atom_Å": 2.1, "bader_charge_of_the_bound_molecule_e": 0.02, "binding_energy_eV": {"r²SCAN+rVV10": -0.93, "rev-vdW-DF2": -0.83, "optB88-vdW": -1.21, "ωB97M-V": -1.07}, "vibrations": "estimated", "desorption": {"log10_prefactor_per_second_at_250_C": 18.4, "log10_rate_constant_per_second": {"r²SCAN+rVV10": [8.6, 10.5, 11.7], "rev-vdW-DF2": [9.8, 11.4, 12.5], "optB88-vdW": [5.3, 7.8, 9.5], "HSE06-D3(BJ)": [7.9, 10.0, 11.3], "ωB97M-V": [6.9, 9.1, 10.6], "spread": [4.5, 3.6, 3.0]}}}, "fastest_reaction_by_r²SCAN+rVV10_at_250_C": {"equation": "N–H* + Hf(MeCp)₂Me₂ → N–Hf(MeCp)₂Me* + CH₄", "sort": "exchange of its Me with the face's N–H", "lengths_at_its_top_Å": {"N–H, parting": 1.45, "Hf–C, parting": 2.5, "H–C, forming": 1.3, "Hf–N, forming": 3.03}, "reaction_energy_with_the_by_product_in_the_gas_eV": {"r²SCAN+rVV10": 0.08, "rev-vdW-DF2": 0.23, "HSE06-D3(BJ)": 0.18, "ωB97M-V": 0.01}, "desorption_barrier_of_the_by_product_eV": "The products lie under 0.1 eV higher apart than where the path ended, which may be a strained state.", "vibrations": "estimated", "log10_prefactor_per_second_at_250_C": 11.6}, "other_reactions": [{"equation": "[C₂H₃O₂]* + Hf(MeCp)₂Me₂ → Me* + [C₂H₃O₂]Hf(MeCp)₂Me, where the inhibitor's group is in square brackets", "doubts": ["Some of these results are doubtful; see the notes after them."], "r²SCAN+rVV10": {"reaction_energy_with_the_by_product_in_the_gas_eV": -0.69}, "notes_on_the_results": {"doubts": ["Its saddle wasn't followed down to the reactants and the products."]}}]}}, "precursor_on_a_layer_with_one_molecule_missing": {"W(110)": {"cell": "1.48 nm², with 154 atoms in the slab and its layer, 2×2 k-points and a cutoff of 540 eV", "not_searched": ["The clean face's reaction Hf(MeCp)₂Me₂ → Hf(MeCp)₂Me* + Me* wasn't searched here."], "whole_molecule": {"held_by": "no bond or hydrogen bond, going by distances", "shortest_distances_Å": {"its H to an inhibitor's H": 2.31}, "height_of_its_Hf_above_the_undisturbed_layer's_highest_heavy_atom_Å": 4.4, "bader_charge_of_the_bound_molecule_e": 0.01, "binding_energy_eV": {"r²SCAN+rVV10": -0.46, "rev-vdW-DF2": -0.39, "optB88-vdW": -0.61, "spread": "0.22 eV (48%)"}, "vibrations": "estimated", "desorption": {"log10_rate_constant_per_second": {"r²SCAN+rVV10": ["at once", "at once", "at once"], "rev-vdW-DF2": ["at once", "at once", "at once"], "optB88-vdW": [12.4, "at once", "at once"]}}}, "fastest_reaction_by_r²SCAN+rVV10_at_250_C": {"equation": "Hf(MeCp)₂Me₂ → C₁₄H₁₉Hf* + H*, by C–H scission", "doubts": ["Some of these results are doubtful; see the notes after them."], "sort": "scission of one of its C–H bonds", "lengths_at_its_top_Å": {"C–H, parting": 1.85}, "reaction_energy_eV": {"r²SCAN+rVV10": 0.7, "rev-vdW-DF2": 0.87, "optB88-vdW": 0.65, "spread": "0.22 eV (31%)"}, "vibrations": "estimated", "log10_prefactor_per_second_at_250_C": 11.9, "notes_on_the_results": {"doubts": ["Its product has a HfC₁₄H₁₉ with no bond to the face or the layer. Whether that would stay wasn't calculated."]}}}, "Si₃N₄": {"cell": "1.16 nm², with 121 atoms in the slab and its layer, 1×1 k-points and a cutoff of 540 eV", "doubts": ["Some of these results are doubtful; see the notes after them."], "not_searched": ["The clean face's reaction N–H* + Hf(MeCp)₂Me₂ → N–Hf(MeCp)Me₂* + MeCpH wasn't searched here."], "whole_molecule": {"held_by": "no bond or hydrogen bond, going by distances", "shortest_distances_Å": {"its H to an inhibitor's O": 2.29}, "height_of_its_Hf_above_the_undisturbed_layer's_highest_heavy_atom_Å": 1.8, "bader_charge_of_the_bound_molecule_e": 0.02, "binding_energy_eV": {"r²SCAN+rVV10": -0.98, "rev-vdW-DF2": -0.84, "optB88-vdW": -1.24, "HSE06-D3(BJ)": -0.98}, "vibrations": "estimated", "desorption": {"log10_prefactor_per_second_at_250_C": 18.4, "log10_rate_constant_per_second": {"r²SCAN+rVV10": [8.1, 10.1, 11.4], "rev-vdW-DF2": [9.6, 11.3, 12.4], "optB88-vdW": [4.9, 7.5, 9.3], "HSE06-D3(BJ)": [8.0, 10.0, 11.3], "ωB97M-V": [6.2, 8.6, 10.1], "spread": [4.7, 3.8, 3.1]}}}, "fastest_reaction_by_r²SCAN+rVV10_at_250_C": {"equation": "N–H* + Hf(MeCp)₂Me₂ → N–Hf(MeCp)₂Me* + CH₄", "sort": "exchange of its Me with the face's N–H", "lengths_at_its_top_Å": {"N–H, parting": 1.61, "Hf–C, parting": 2.46, "H–C, forming": 1.22, "Hf–N, forming": 3.43}, "reaction_energy_with_the_by_product_in_the_gas_eV": {"r²SCAN+rVV10": -0.59, "rev-vdW-DF2": -0.4, "optB88-vdW": -0.8, "HSE06-D3(BJ)": -0.59, "ωB97M-V": -0.78, "spread": "0.40 eV (68%)"}, "desorption_barrier_of_the_by_product_eV": {"r²SCAN+rVV10": 0.2, "rev-vdW-DF2": 0.2, "optB88-vdW": 0.28, "HSE06-D3(BJ)": 0.2, "ωB97M-V": 0.23, "spread": "0.08 eV (40%)"}, "vibrations": "calculated and estimated", "log10_prefactor_per_second_at_250_C": 12.0}, "notes_on_the_results": {"doubts": ["The bound precursor comes within 2.8 Å of its periodic image, so its energy includes that contact."]}}}, "comparison": {"about": "These are calculated steps on ideal slabs, and no forecast of whether or where a film grows, even where the methods agree. A rule that we built on such steps called 22 of 50 published cases of selective deposition rightly (44%), where always saying “no selectivity” gets 25. What follows comes from the same states as the rates above. The precursor's uptake is how often an empty site gains it for at least a second. Where the bound molecule stays that long, every collision is assumed to count, less any that a calculated saddle before that state turns back. Otherwise it's the collisions times the chance of its likeliest reaction that leaves its central atom there. It has a range where a product can fall back or carry that atom off, or where the whole molecule, if it ignored its neighbours, would fill most sites but leaves within a second, as the further step that uses that state up takes a second or no time. Where r²SCAN+rVV10 has a by-product leave within that second, its calculated exit is the further step, and gives no range. By our own criterion the inhibitor stays where a lone molecule takes the layer's form within 100 s at 100 Pa, and then can't return to the gas within a second. A form that loses an H to a metal, or an acidic one to a bare metallic nitride's N or a metal's adsorbed O (whose hop to the metal is assumed), stays instead unless it's over 0.2 eV uphill in free energy, with that H adsorbed or gone as H₂ at 0.1 Pa, and always where we lack the H's energy. The layer is then taken to be complete, unless heat removes one of its molecules, or takes one over the top of a scission on a metal (other than a β hydrogen's), within a second, which may only thin it, and the precursor then has no rate. Nor has it where a form that wouldn't last crosses such a top, or loses one of two fragments other than H, sooner than it returns to the gas. Otherwise, where no form stays the surface is taken to be clean, though a few molecules may still break there, and where only another form does, whose layer wasn't calculated, the precursor has no rate. A layer is full by our own cut-off on what a further molecule gains, and a missing molecule's site is as it was before the inhibitor came. Further bonds, cross-links and reactions of a molecule's leftover ligands are left out, and only a few sorts of loss were searched. A form that has given off a by-product is assumed not to return, though on a hydroxylated oxide it might, by taking a neighbouring OH's proton.", "the_inhibitor's_fate": {"W(110)": {"note": "These leave out a possible way of decomposing, which wasn't searched.", "r²SCAN+rVV10": ["stays", "stays", "stays"], "rev-vdW-DF2": ["stays", "stays", "stays but may not fill its layer"], "optB88-vdW": ["stays", "stays", "stays"]}, "Si₃N₄": {"r²SCAN+rVV10": ["stays", "stays", "stays"], "rev-vdW-DF2": ["stays", "stays", "stays"], "optB88-vdW": ["stays", "stays", "stays"], "HSE06-D3(BJ)": ["stays", "stays", "stays"], "ωB97M-V": ["stays", "stays", "stays"]}}, "log10_of_the_precursor's_uptake_on_W(110)_over_that_on_Si₃N₄": {"without the inhibitor": {"r²SCAN+rVV10": [9.1, 8.7, 8.4], "rev-vdW-DF2": [10.5, 9.8, 9.4], "optB88-vdW": [7.8, 7.7, 7.6], "spread": [2.7, 2.1, 1.8]}}, "at_250_C": {"the inhibitor": "By r²SCAN+rVV10, on W(110) the inhibitor stays, and on Si₃N₄ it stays. On W(110) the layer may decompose far sooner than calculated, by a scission that wasn't searched. On Si₃N₄ H₂O removes a better-held molecule of the layer in very roughly 10^3 s (C₂H₃O₂* + H₂O → AcOH + OH*, -0.1 eV), which may only thin it, as it's crowded. What that leaves can differ from the calculated gap.", "without the inhibitor": "By r²SCAN+rVV10, on W(110) the precursor binds by 2.8 eV and stays, and is assumed to be taken up at every collision, which is an upper limit, as any barrier on its way in is left out. On W(110) its bound state already has a bond far longer than in the gas, and so is partly reacted. On Si₃N₄ the precursor is taken up by reacting (N–H* + Hf(MeCp)₂Me₂ → N–Hf(MeCp)₂Me* + CH₄), at about 10^-5 s⁻¹. Its calculated uptake is at least tenfold faster on W(110) by all 3 methods."}}}